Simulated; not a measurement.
{"material": "amorphous SiO₂/largely crystalline HfO₂ with an oxide layer of 50% Mo and 50% Ta", "family": "dipole layers between amorphous silica and largely crystalline hafnia", "design": {"dopant": "Mo", "codopant": "Ta", "share": 50}, "added_cations_1e14_per_cm2": {"Mo": 3.63, "Ta": 3.63}, "method": "Learned potentials made this structure. NEP89 quenched the two films, and PET-MAD relaxed them, and then, with every mass set to 25 u, melted the middle of the stack at 5000 K, held it at 3200 K for 4.5 ps, cooled it to 1400 K in 9 ps and then to 100 K, and relaxed it. r²SCAN at 500 eV (PAW, Γ point, dipole correction) then relaxed it for up to 12 steps, towards 0.12 eV/Å. Atoms tagged 0 stayed where the potentials put them, and those tagged 2 moved as one body. The undoped stacks' and crystalline oxides' values were calculated beforehand in the DFT code, with the same PAW files. A threshold shift is the vacuum step of a blank, which is the same stack with a layer of HfO₂, less this stack's.", "check_against_measurements": "This method missed its check: for six elements, differences between mean shifts were 0.32 V off, where 0.25 was allowed and predicting no change gives 0.44. That supports a large change's direction, and not its size. The other quantities are unchecked. No measured shift was compared for Mo.", "limits": "There is no silicon channel, gate metal or fixed charge, and the layer was put at the interface by hand. The potentials have no explicit long-range electrostatics. PET-MAD's energies favour large dipoles more than r²SCAN's do, so it probably exaggerates differences between layers. The slab's free faces can set its gap. The melt's height is fixed by an assumed volume for each oxide, which the added thickness mostly repeats.", "note": "This is one small glass. Its step scatters from glass to glass by 0.6 to 1.2 V, depending on the layer, so only the mean of many is a prediction. A state's shares are as the DFT code divides it among the atoms, and another division would give other shares.", "zero_of_the_shifts": "The blank only adds HfO₂ to HfO₂, which should shift nothing, yet its vacuum step lies 0.26 ± 0.05 V from that of the stack with no layer, for an unknown cause. So the zero of these shifts is unsure by about that much, and those from the blank were mostly more negative than the measured ones.", "threshold_shift_of_all_cells_V": {"mean": -0.344, "standard_error": 0.074, "cells": 125, "mean_from_the_stack_with_no_layer": -0.078}, "r2SCAN": {"vacuum_step_hafnia_less_silica_eV": -2.166, "slab_gap_eV": 3.072, "highest_filled_state_shares": {"Si": 0.02, "O": 0.97, "Hf": 0.0, "Ta": 0.01, "Mo": 0.0}, "lowest_empty_state_shares": {"Si": 0.03, "O": 0.35, "Hf": 0.0, "Ta": 0.0, "Mo": 0.62}, "threshold_shift_V": 0.472, "largest_force_left_eV_per_angstrom": 0.492, "dopants": {"Mo": {"effective_coordination_number": 4.08, "oxygen_bond_angstrom": 1.796, "share_of_its_oxygens_on_Si": 0.33, "share_of_its_oxygens_on_Hf": 0.28}, "Ta": {"effective_coordination_number": 4.89, "oxygen_bond_angstrom": 1.919, "share_of_its_oxygens_on_Si": 0.44, "share_of_its_oxygens_on_Hf": 0.39}}, "Si_O_Si_bridges": 41, "oxygens_on_one_Si": 14, "O_O_bonds": 0}, "structure_from_the_learned_potentials": {"cell_angstrom": [10.5, 10.5, 30.0], "elements": "Si O O O O O Si O O O O O Si Si O Si O O O Si O O O Si O Si Si Si O O Si Si O Si Si Si O O O Si Si O Si O O Si O O O O O Si O Si O O O O Si O Si O Si O O O O O O O O O O O O O O O Hf Hf O O O O O Hf Hf Hf Hf O O O O O O O Hf O Hf Hf O Hf O Hf Hf O O O O O Hf O O O O O O Hf O O O Hf O O Hf Hf O Hf O O Hf O Hf Hf O Hf O O O O O O Hf Hf O O O O O O O Ta O Ta Mo O Ta O O Mo O O Mo O O O O Mo O Ta O O O O", "tags": "110111110011111110000100100001110110001000001000001010101010001011100111111222121221212111212211212222212221112112122112121111122212212211122211111111111111111111111111111111", "positions_angstrom": [[9.863, 1.732, 11.632], [4.154, 3.592, 14.183], [5.498, 1.942, 7.604], [5.432, 7.855, 11.725], [8.293, 1.307, 11.795], [3.659, 7.373, 9.898], [2.424, 6.619, 9.229], [2.776, 8.962, 17.332], [8.62, 5.064, 6.504], [3.021, 6.167, 7.81], [3.315, 0.987, 12.227], [7.295, 3.232, 10.333], [4.828, 8.388, 10.306], [6.905, 2.084, 11.436], [3.89, 5.714, 12.083], [9.052, 4.297, 13.024], [6.105, 5.536, 10.754], [2.45, 4.68, 5.601], [6.457, 4.384, 7.833], [3.416, 8.642, 6.065], [3.221, 0.674, 7.244], [8.167, 5.61, 9.136], [1.993, 8.897, 6.861], [6.089, 3.212, 6.782], [1.429, 6.246, 12.492], [8.752, 9.887, 7.126], [2.376, 6.126, 6.296], [6.188, 8.374, 7.616], [5.011, 3.895, 5.778], [3.707, 1.728, 9.713], [2.417, 5.221, 11.721], [4.232, 0.772, 10.919], [9.232, 0.253, 5.827], [7.537, 4.851, 10.437], [10.157, 9.209, 15.315], [0.744, 7.982, 7.388], [3.233, 3.182, 7.597], [9.786, 8.64, 7.299], [1.109, 7.538, 8.923], [7.53, 5.58, 7.62], [8.826, 3.444, 6.406], [0.48, 1.343, 7.444], [0.002, 1.269, 5.885], [3.533, 9.895, 5.035], [2.073, 5.333, 10.151], [3.462, 3.5, 5.998], [7.404, 2.807, 5.934], [4.726, 8.61, 6.998], [8.807, 0.345, 8.446], [3.287, 2.171, 5.091], [6.027, 5.778, 13.425], [3.953, 1.818, 8.146], [10.032, 3.376, 16.223], [2.821, 0.724, 5.638], [2.254, 3.748, 12.347], [9.991, 2.781, 5.478], [5.84, 0.977, 10.961], [9.069, 2.975, 7.948], [5.382, 6.259, 11.999], [6.768, 6.92, 7.198], [9.789, 1.638, 8.505], [0.836, 6.633, 6.458], [2.595, 3.326, 13.888], [7.237, 9.408, 6.952], [4.047, 9.766, 10.42], [10.241, 1.848, 10.045], [9.997, 3.14, 12.416], [3.229, 7.18, 5.384], [1.272, 0.677, 5.124], [8.462, 5.108, 11.743], [6.106, 2.811, 12.644], [6.036, 8.475, 9.222], [0.606, 6.022, 16.183], [8.989, 5.553, 21.252], [9.051, 8.936, 21.34], [10.114, 5.457, 24.916], [2.057, 5.462, 24.955], [7.625, 3.714, 23.147], [2.75, 1.757, 19.23], [0.909, 0.207, 24.536], [0.915, 10.112, 14.907], [10.151, 3.706, 22.958], [2.058, 8.956, 24.955], [7.821, 1.621, 17.459], [4.858, 5.468, 24.897], [0.056, 0.29, 20.779], [3.489, 8.961, 23.421], [10.255, 3.776, 20.845], [2.54, 5.598, 19.415], [3.915, 0.074, 19.29], [4.86, 1.968, 24.899], [1.109, 8.96, 21.003], [10.151, 7.208, 22.959], [4.9, 7.213, 22.938], [9.104, 1.926, 21.31], [4.264, 2.168, 17.684], [8.742, 5.464, 23.443], [2.472, 7.359, 14.863], [8.741, 1.964, 23.443], [0.909, 7.209, 24.538], [7.627, 7.216, 23.148], [6.15, 0.216, 24.53], [4.859, 8.966, 24.895], [2.586, 8.988, 19.465], [0.91, 3.708, 24.538], [2.371, 0.208, 23.137], [4.899, 3.712, 22.942], [1.413, 0.176, 19.217], [8.76, 3.684, 19.456], [5.024, 8.023, 15.894], [6.151, 3.715, 24.53], [9.13, 0.161, 19.422], [3.768, 8.964, 21.253], [7.299, 5.466, 24.96], [3.76, 1.875, 21.205], [2.373, 3.712, 23.14], [10.114, 8.965, 24.915], [7.708, 8.982, 19.722], [3.728, 5.525, 21.271], [2.06, 1.958, 24.955], [5.919, 4.055, 16.033], [6.151, 7.216, 24.527], [6.307, 2.177, 20.829], [6.284, 5.412, 21.085], [5.16, 7.211, 20.851], [7.718, 5.546, 19.536], [0.68, 4.908, 18.346], [3.49, 1.961, 23.423], [7.301, 1.968, 24.965], [7.623, 0.218, 23.149], [5.049, 3.785, 20.865], [7.298, 8.967, 24.961], [3.489, 5.463, 23.423], [5.168, 0.221, 20.853], [2.37, 7.211, 23.136], [8.741, 8.967, 23.441], [6.603, 7.252, 19.356], [1.731, 2.618, 17.519], [1.041, 2.276, 20.468], [4.898, 0.214, 22.942], [10.118, 1.958, 24.911], [10.149, 0.205, 22.956], [10.482, 7.283, 20.928], [7.879, 1.803, 19.565], [10.141, 8.434, 16.766], [0.414, 0.71, 12.334], [8.609, 5.813, 17.606], [3.487, 10.033, 14.589], [9.169, 7.361, 19.388], [3.496, 3.758, 19.498], [7.926, 3.782, 14.066], [6.023, 4.03, 14.119], [3.76, 7.207, 19.344], [0.812, 6.479, 14.24], [3.467, 8.639, 15.71], [2.04, 1.908, 14.294], [10.181, 6.758, 17.701], [6.606, 0.181, 19.429], [7.5, 9.184, 17.552], [1.016, 3.985, 16.661], [10.185, 7.979, 14.235], [9.897, 5.305, 13.916], [7.529, 0.11, 16.526], [6.062, 0.3, 15.725], [1.038, 5.429, 20.867], [8.834, 10.165, 15.254], [1.18, 7.3, 19.026], [1.936, 0.149, 13.327], [6.289, 8.95, 21.188], [4.76, 3.899, 17.523], [6.062, 4.227, 18.89], [1.805, 4.414, 14.886], [2.051, 9.146, 12.57], [3.275, 5.065, 17.395]]}, "structure_after_r2SCAN": {"cell_angstrom": [10.5, 10.5, 30.0], "elements": "Si O O O O O Si O O O O O Si Si O Si O O O Si O O O Si O Si Si Si O O Si Si O Si Si Si O O O Si Si O Si O O Si O O O O O Si O Si O O O O Si O Si O Si O O O O O O O O O O O O O O O Hf Hf O O O O O Hf Hf Hf Hf O O O O O O O Hf O Hf Hf O Hf O Hf Hf O O O O O Hf O O O O O O Hf O O O Hf O O Hf Hf O Hf O O Hf O Hf Hf O Hf O O O O O O Hf Hf O O O O O O O Ta O Ta Mo O Ta O O Mo O O Mo O O O O Mo O Ta O O O O", "tags": "110111110011111110000100100001110110001000001000001010101010001011100111111222121221212111212211212222212221112112122112121111122212212211122211111111111111111111111111111111", "positions_angstrom": [[10.069, 1.872, 11.633], [4.505, 3.875, 14.149], [5.498, 1.942, 7.604], [5.355, 7.925, 11.74], [8.536, 1.345, 11.847], [3.59, 7.624, 9.839], [2.433, 6.704, 9.222], [3.192, 9.57, 17.463], [8.62, 5.064, 6.504], [3.021, 6.167, 7.81], [3.593, 1.337, 12.289], [7.635, 3.475, 10.603], [4.833, 8.514, 10.319], [7.205, 2.252, 11.604], [4.317, 5.428, 11.628], [9.496, 4.675, 12.928], [6.599, 5.894, 10.739], [2.45, 4.68, 5.601], [6.457, 4.384, 7.833], [3.416, 8.642, 6.065], [3.221, 0.674, 7.244], [8.388, 5.633, 9.008], [1.993, 8.897, 6.861], [6.089, 3.212, 6.782], [2.262, 6.661, 12.661], [8.752, 9.887, 7.126], [2.376, 6.126, 6.296], [6.188, 8.374, 7.616], [5.011, 3.895, 5.778], [3.769, 1.802, 9.721], [2.726, 5.406, 11.743], [4.45, 1.011, 10.957], [9.232, 0.253, 5.827], [7.946, 5.076, 10.455], [10.544, 9.564, 15.332], [0.744, 7.982, 7.388], [3.233, 3.182, 7.597], [9.786, 8.64, 7.299], [1.084, 7.557, 8.921], [7.53, 5.58, 7.62], [8.826, 3.444, 6.406], [0.48, 1.343, 7.444], [0.002, 1.269, 5.885], [3.533, 9.895, 5.035], [2.088, 5.518, 10.27], [3.462, 3.5, 5.998], [7.404, 2.807, 5.934], [4.726, 8.61, 6.998], [8.807, 0.345, 8.446], [3.287, 2.171, 5.091], [6.169, 5.977, 13.384], [3.953, 1.818, 8.146], [10.41, 3.792, 16.323], [2.821, 0.724, 5.638], [2.372, 4.042, 12.519], [9.991, 2.781, 5.478], [6.022, 1.358, 10.982], [9.069, 2.975, 7.948], [5.608, 6.344, 11.907], [6.768, 6.92, 7.198], [9.789, 1.638, 8.505], [0.836, 6.633, 6.458], [2.922, 3.641, 13.998], [7.237, 9.408, 6.952], [4.284, 9.977, 10.57], [10.334, 1.881, 10.02], [10.147, 3.31, 12.366], [3.229, 7.18, 5.384], [1.272, 0.677, 5.124], [9.002, 5.486, 11.608], [6.6, 2.83, 12.987], [6.032, 8.517, 9.22], [0.846, 6.396, 16.179], [9.443, 6.145, 21.368], [9.511, 9.523, 21.442], [10.585, 6.058, 25.03], [2.528, 6.064, 25.069], [8.096, 4.316, 23.261], [3.199, 2.34, 19.361], [1.38, 0.808, 24.649], [1.301, 10.491, 15.005], [10.623, 4.308, 23.072], [2.53, 9.558, 25.069], [8.308, 2.102, 17.525], [5.33, 6.07, 25.01], [0.502, 0.873, 20.897], [3.961, 9.563, 23.534], [10.705, 4.356, 20.966], [3.007, 6.188, 19.504], [4.371, 0.66, 19.417], [5.332, 2.569, 25.012], [1.56, 9.53, 21.106], [10.622, 7.81, 23.073], [5.371, 7.815, 23.052], [9.549, 2.505, 21.416], [4.663, 2.729, 17.808], [9.213, 6.066, 23.557], [2.832, 7.802, 15.121], [9.213, 2.566, 23.556], [1.381, 7.811, 24.651], [8.098, 7.818, 23.261], [6.621, 0.818, 24.644], [5.33, 9.567, 25.008], [3.035, 9.58, 19.574], [1.382, 4.31, 24.651], [2.842, 0.81, 23.251], [5.37, 4.313, 23.056], [1.868, 0.772, 19.361], [9.214, 4.262, 19.572], [5.426, 8.57, 16.034], [6.623, 4.317, 24.644], [9.602, 0.742, 19.523], [4.231, 9.557, 21.375], [7.77, 6.068, 25.074], [4.225, 2.474, 21.332], [2.845, 4.313, 23.254], [10.586, 9.566, 25.028], [8.167, 9.555, 19.826], [4.182, 6.122, 21.377], [2.532, 2.559, 25.068], [6.286, 4.432, 16.089], [6.623, 7.818, 24.641], [6.767, 2.772, 20.908], [6.736, 5.993, 21.207], [5.613, 7.805, 20.964], [8.158, 6.114, 19.657], [1.122, 5.463, 18.407], [3.962, 2.562, 23.537], [7.773, 2.569, 25.079], [8.095, 0.819, 23.262], [5.509, 4.368, 20.978], [7.77, 9.569, 25.074], [3.961, 6.065, 23.536], [5.634, 0.814, 20.966], [2.842, 7.813, 23.249], [9.213, 9.568, 23.555], [7.058, 7.827, 19.485], [2.126, 3.156, 17.678], [1.493, 2.872, 20.604], [5.369, 0.816, 23.055], [10.59, 2.56, 25.025], [10.621, 0.806, 23.07], [10.936, 7.86, 21.025], [8.344, 2.376, 19.633], [10.571, 8.861, 16.807], [0.712, 0.974, 12.381], [9.02, 6.35, 17.74], [3.876, 10.48, 14.678], [9.629, 7.927, 19.474], [3.951, 4.342, 19.617], [8.312, 4.439, 14.005], [6.392, 4.292, 14.19], [4.21, 7.802, 19.464], [1.318, 6.858, 14.279], [3.855, 9.149, 15.846], [2.357, 2.239, 14.444], [10.626, 7.235, 17.802], [7.078, 0.761, 19.554], [7.938, 9.736, 17.667], [1.378, 4.449, 16.744], [10.611, 8.315, 14.268], [10.561, 5.6, 13.679], [7.984, 0.606, 16.574], [6.506, 0.836, 15.806], [1.484, 5.998, 20.945], [9.229, 10.533, 15.283], [1.626, 7.856, 19.112], [2.246, 0.518, 13.39], [6.752, 9.539, 21.296], [5.188, 4.45, 17.64], [6.512, 4.8, 18.987], [2.282, 4.792, 15.052], [2.422, 9.468, 12.75], [3.756, 5.666, 17.524]]}, "run_times": ["melt and quench of 2 cells with the learned potential PET-MAD, 64 runs (174 atoms): 3,138 to 5,772 s each on 4 vCPUs (AMD EPYC, Intel Xeon).", "r²SCAN relaxation, 128 runs (174 atoms): 139 to 947 s each on 16 vCPUs (AMD EPYC, Intel Xeon).", "HSE06 single point, 4 runs (174 atoms): 534 to 1,585 s each on 16 vCPUs (AMD EPYC, Intel Xeon)."]}